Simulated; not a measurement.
{"series": "H that takes the H off one passivated site (at H120, a dangling bond on Si, backed by two Si and one O) in a stack of HfSiO₄ on Si(001), by that H", "what_changes": "that H", "about": "These values are gathered from the members' own records, and the series may have further members that aren't given here. A pair of members is compared in the methods that have both. The methods disagree on it if two put it in opposite orders, each by more than any stated margin, and it's otherwise too close to tell if one is within that margin. Signs are counted likewise. A percentage is null where the mean size is within the margin. Agreement between methods doesn't show that they're right.", "quantities": [{"quantity": "the barrier from the start, in eV", "methods_and_checks": ["Plane-wave PAW DFT, with waves that fade out about a cutoff of 510 eV and end at 561, the one k-point (¼, ¼, ¼) and 0.01 eV of Gaussian smearing. A learned potential proposed each route, and r²SCAN and HSE06 each relaxed its ends and its elastic band, unless a member's note says otherwise. The other hybrids are single points on HSE06's path, and the other functionals on r²SCAN's. Each member has its own lowest route, so the partner atoms can differ, as well as what the series changes. A route has a start and an end. Each is this route's own local minimum, with the reactants or the products side by side, and their lowest form can lie well under it. A site alone was relaxed once from the clean stack's structure, with no search for lower forms. Against 10 measured activation energies of H₂'s reaction with dangling bonds and of the H's loss, with zero-point terms, HSE06 was 0.35 eV off on average (16% of their size). That missed our marks, but beat predicting no change between like cases. The others' mean misses were: HISS 0.36 eV (17%), r²SCAN 0.39 eV (18%). At the Si and Ge of a channel, its barriers counted from H₂ in the gas were on average 0.33 eV too low (21%), and its energies to free an H atom 0.48 eV too high (18%). Some of the measured barriers count from H₂ dissolved in the oxide, which could move that first error by 0.1 eV (6%) either way. Those are all in Si, SiGe, SiC or SiO₂, and no other material's, passivant's or step's energy was checked. "], "members": [{"member": "H in a bond of the channel, with the charge +1", "note": "The step is Si–H + H in a bond of the channel → bare Si + H₂, in a cell of charge +1.", "HSE06": 1.65, "HISS": 2.0, "r²SCAN": 1.49}, {"member": "H in a bond of the channel, with the charge −1", "note": "The step is Si–H + H in a bond of the channel → bare Si + H₂, in a cell of charge −1. In HSE06 and r²SCAN H236 starts on Si5 alone, and not midway in a bond.", "HSE06": 1.3, "HISS": 1.5, "r²SCAN": 1.19}, {"member": "a proton on an anion", "note": "The step is Si–H + H on an anion → bare Si + H₂, in a cell of charge +1. In r²SCAN another route's start, with the reactants placed otherwise, lies 0.14 eV under this one's, so the barrier from there is that much higher. The two paths differ in whether Hf145–O233 changes, so some of the functionals' spread may come from that.", "HSE06": 0.78, "HISS": 0.85, "r²SCAN": 0.67}], "agreement": {"margin": 0.05, "all methods": {"on_each_member's_sign": {"agree": 3, "disagree": 0}, "on_each_pair's_order": {"agree": 3, "disagree": 0}}, "HISS against HSE06": {"on_each_member's_sign": {"agree": 3, "disagree": 0}, "on_each_pair's_order": {"agree": 3, "disagree": 0}, "mean_difference": 0.207, "mean_absolute_difference_as_percent_of_the_mean_size": 16.6, "mean_absolute_difference_in_changes_between_members_as_percent_of_their_mean_size": 32.2}, "r²SCAN against HSE06": {"on_each_member's_sign": {"agree": 3, "disagree": 0}, "on_each_pair's_order": {"agree": 3, "disagree": 0}, "mean_difference": -0.127, "mean_absolute_difference_as_percent_of_the_mean_size": 10.2, "mean_absolute_difference_in_changes_between_members_as_percent_of_their_mean_size": 5.7}}}, {"quantity": "the reverse barrier, in eV", "methods_and_checks": ["Plane-wave PAW DFT, with waves that fade out about a cutoff of 510 eV and end at 561, the one k-point (¼, ¼, ¼) and 0.01 eV of Gaussian smearing. A learned potential proposed each route, and r²SCAN and HSE06 each relaxed its ends and its elastic band, unless a member's note says otherwise. The other hybrids are single points on HSE06's path, and the other functionals on r²SCAN's. Each member has its own lowest route, so the partner atoms can differ, as well as what the series changes. A route has a start and an end. Each is this route's own local minimum, with the reactants or the products side by side, and their lowest form can lie well under it. A site alone was relaxed once from the clean stack's structure, with no search for lower forms. Against 10 measured activation energies of H₂'s reaction with dangling bonds and of the H's loss, with zero-point terms, HSE06 was 0.35 eV off on average (16% of their size). That missed our marks, but beat predicting no change between like cases. The others' mean misses were: HISS 0.36 eV (17%), r²SCAN 0.39 eV (18%). At the Si and Ge of a channel, its barriers counted from H₂ in the gas were on average 0.33 eV too low (21%), and its energies to free an H atom 0.48 eV too high (18%). Some of the measured barriers count from H₂ dissolved in the oxide, which could move that first error by 0.1 eV (6%) either way. Those are all in Si, SiGe, SiC or SiO₂, and no other material's, passivant's or step's energy was checked. "], "members": [{"member": "H in a bond of the channel, with the charge +1", "note": "The step is Si–H + H in a bond of the channel → bare Si + H₂, in a cell of charge +1.", "HSE06": 0.88, "HISS": 1.05, "r²SCAN": 0.76}, {"member": "H in a bond of the channel, with the charge −1", "note": "The step is Si–H + H in a bond of the channel → bare Si + H₂, in a cell of charge −1. In HSE06 and r²SCAN H236 starts on Si5 alone, and not midway in a bond.", "HSE06": 0.47, "HISS": 0.6, "r²SCAN": 0.41}, {"member": "a proton on an anion", "note": "The step is Si–H + H on an anion → bare Si + H₂, in a cell of charge +1. In r²SCAN another route's start, with the reactants placed otherwise, lies 0.14 eV under this one's, so the barrier from there is that much higher. The two paths differ in whether Hf145–O233 changes, so some of the functionals' spread may come from that.", "HSE06": 0.11, "HISS": 0.1, "r²SCAN": 0.19}], "agreement": {"margin": 0.05, "all methods": {"on_each_member's_sign": {"agree": 3, "disagree": 0}, "on_each_pair's_order": {"agree": 3, "disagree": 0}}, "HISS against HSE06": {"on_each_member's_sign": {"agree": 3, "disagree": 0}, "on_each_pair's_order": {"agree": 3, "disagree": 0}, "mean_difference": 0.0967, "mean_absolute_difference_as_percent_of_the_mean_size": 21.2, "mean_absolute_difference_in_changes_between_members_as_percent_of_their_mean_size": 23.4}, "r²SCAN against HSE06": {"on_each_member's_sign": {"agree": 3, "disagree": 0}, "on_each_pair's_order": {"agree": 3, "disagree": 0}, "mean_difference": -0.0333, "mean_absolute_difference_as_percent_of_the_mean_size": 17.8, "mean_absolute_difference_in_changes_between_members_as_percent_of_their_mean_size": 26.0}}}, {"quantity": "the reaction energy, in eV", "methods_and_checks": ["Plane-wave PAW DFT, with waves that fade out about a cutoff of 510 eV and end at 561, the one k-point (¼, ¼, ¼) and 0.01 eV of Gaussian smearing. A learned potential proposed each route, and r²SCAN and HSE06 each relaxed its ends and its elastic band, unless a member's note says otherwise. The other hybrids are single points on HSE06's path, and the other functionals on r²SCAN's. Each member has its own lowest route, so the partner atoms can differ, as well as what the series changes. A route has a start and an end. Each is this route's own local minimum, with the reactants or the products side by side, and their lowest form can lie well under it. A site alone was relaxed once from the clean stack's structure, with no search for lower forms. Against 10 measured activation energies of H₂'s reaction with dangling bonds and of the H's loss, with zero-point terms, HSE06 was 0.35 eV off on average (16% of their size). That missed our marks, but beat predicting no change between like cases. The others' mean misses were: HISS 0.36 eV (17%), r²SCAN 0.39 eV (18%). At the Si and Ge of a channel, its barriers counted from H₂ in the gas were on average 0.33 eV too low (21%), and its energies to free an H atom 0.48 eV too high (18%). Some of the measured barriers count from H₂ dissolved in the oxide, which could move that first error by 0.1 eV (6%) either way. Those are all in Si, SiGe, SiC or SiO₂, and no other material's, passivant's or step's energy was checked. "], "members": [{"member": "H in a bond of the channel, with the charge +1", "note": "The step is Si–H + H in a bond of the channel → bare Si + H₂, in a cell of charge +1.", "HSE06": 0.77, "HISS": 0.95, "r²SCAN": 0.73}, {"member": "H in a bond of the channel, with the charge −1", "note": "The step is Si–H + H in a bond of the channel → bare Si + H₂, in a cell of charge −1. In HSE06 and r²SCAN H236 starts on Si5 alone, and not midway in a bond.", "HSE06": 0.83, "HISS": 0.9, "r²SCAN": 0.78}, {"member": "a proton on an anion", "note": "The step is Si–H + H on an anion → bare Si + H₂, in a cell of charge +1. In r²SCAN another route's start, with the reactants placed otherwise, lies 0.14 eV under this one's, so the barrier from there is that much higher. The two paths differ in whether Hf145–O233 changes, so some of the functionals' spread may come from that.", "HSE06": 0.67, "HISS": 0.75, "r²SCAN": 0.49}], "agreement": {"margin": 0.05, "all methods": {"on_each_member's_sign": {"agree": 3, "disagree": 0}, "on_each_pair's_order": {"agree": 2, "disagree": 0, "too_close_to_tell": 1}}, "HISS against HSE06": {"on_each_member's_sign": {"agree": 3, "disagree": 0}, "on_each_pair's_order": {"agree": 2, "disagree": 0, "too_close_to_tell": 1}, "mean_difference": 0.11, "mean_absolute_difference_as_percent_of_the_mean_size": 14.5, "mean_absolute_difference_in_changes_between_members_as_percent_of_their_mean_size": 68.7}, "r²SCAN against HSE06": {"on_each_member's_sign": {"agree": 3, "disagree": 0}, "on_each_pair's_order": {"agree": 2, "disagree": 0, "too_close_to_tell": 1}, "mean_difference": -0.09, "mean_absolute_difference_as_percent_of_the_mean_size": 11.9, "mean_absolute_difference_in_changes_between_members_as_percent_of_their_mean_size": 87.5}}}]}